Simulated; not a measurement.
{"formula": "Nd4InSbS9", "space_group": "P4_32_12", "property": "the gap and the moments in a hybrid functional", "method": {"name": "a hybrid functional, starting from the crystal as relaxed in r²SCAN", "program": "dft", "settings": {"hybrid": "B3LYP"}, "run_in": "B3LYP", "as_run": ["The DFT code calculated the crystal as relaxed in r²SCAN, with no atom moved, in B3LYP, which has 20% exact exchange at every range, with parameters fitted to molecules."], "in_general": "Bands and any moments are made self-consistent in the hybrid from the ground state's magnetic order, with atoms held and without spin–orbit coupling. The less a crystal screens, the more exact exchange it needs. In our tests against 125 nonmagnetic solids' measured gaps, HSE06 was mostly nearer where PBE0 gave under 5 eV, which averaged 0.5 too wide. PBE0 was nearer above. Beyond 6.5 eV both fell short. The DFT code gives the levels and the moments, and our own scripts find the band edges among them.", "caveats": ["The 4f electrons of Nd are held in the core, so these bands lack their levels, some of which may really lie inside a gap.", "Our PAW files hold the 4f electrons of Nd in the core, as those of a trivalent ion, so its 4f moments and levels are left out unless a method treats that shell by name."]}, "notes": ["The DFT code calculated the crystal as relaxed in r²SCAN, with no atom moved, in B3LYP, which has 20% exact exchange at every range, with parameters fitted to molecules.", "The 4f electrons of Nd are held in the core, so these bands lack their levels, some of which may really lie inside a gap."], "values": {"band_gap_by_B3LYP_in_eV": 3.54}, "structure": {"cell": {"a": 10.209, "c": 28.038}, "sites": [["Nd", "8b", -0.0006, 0.2346, 0.3007], ["Nd", "8b", 0.0099, 0.3482, 0.4476], ["Nd", "8b", 0.057, 0.7262, 0.5934], ["Nd", "8b", 0.0599, 0.2748, 0.5892], ["In", "8b", 0.0118, 0.7951, 0.4537], ["Sb", "8b", 0.0093, 0.1368, 0.8065], ["S", "4a", 0.1949, 0.1949, 0], ["S", "4a", 0.8189, 0.8189, 0], ["S", "8b", -0.0017, 0.4968, 0.7821], ["S", "8b", 0.0048, 0.6013, 0.4016], ["S", "8b", 0.0042, 0.9854, 0.398], ["S", "8b", 0.0133, 0.1729, 0.7119], ["S", "8b", 0.0213, 0.812, 0.7], ["S", "8b", 0.1755, 0.7015, 0.8737], ["S", "8b", 0.1881, 0.2984, 0.3721], ["S", "8b", 0.1974, 0.7987, 0.9928]], "relaxed_in": "r²SCAN", "starting_structure": "a measured one from the Crystallography Open Database"}, "notes_on_the_results": {"notes": ["Band gap (B3LYP): 3.54 eV, direct, at Γ. r²SCAN's own gap is 2.59 eV, and direct."]}, "run_times": {"this_calculation": ["B3LYP single point with band energies (120 atoms, 4 k-points, bands at 1 k-point): 33 min on 32 vCPUs (AMD EPYC)."]}}